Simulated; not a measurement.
{"formula": "PdAuIn4", "space_group": "P4/mmm", "property": "orbital make-up of the electronic states", "method": {"name": "r²SCAN, with Löwdin's projections of the states", "program": "our DFT code", "known_error": "In our tests on 61 crystals, our DFT code and VASP agreed within 0.05 eV on a centre and 1 point on a share nine times in ten, but another choice of orbitals often changes a share by 10 to 60% of itself, and typically moves a centre by 0.1 eV, or by 0.3 for an early metal's d and 0.7 for a metal's p."}, "notes": ["Our DFT code projects the states on free atoms' orbitals, made orthogonal by Löwdin's method, and our own script averages over energy, so counts and shares are approximate.", "A shell's centre is the mean energy of the middle 80% of its filled states, over all its element's atoms, and its marks are the means around their 10% and 90% points. Its count includes its share of the bonds, so a formally empty shell has one too.", "Energies are from the Fermi level, and states are counted down to −12 eV, or −17 for In 5s and In 5p. A shell may have gaps between its marks, so its centre is a mean and needn't be a level. Weight in a distant band can pull a mark far out, and the centre too.", "Densities of states are of both spins, and are converged to about 5%, except beside narrow peaks and in dips. Those at the Fermi level are averaged over about 0.1 eV, so beside a steep edge they take in its tail.", "The rest of the states lies in shells that aren't named, such as most elements' outer s, or in no orbital, as between the atoms. Most metals' empty p shells aren't projected on, so their neighbours' counts and shares take in part of that weight.", "These states are calculated without spin–orbit coupling, which would split Au 5d and In 5p."], "structure": {"cell": {"a": 4.568, "c": 6.511}, "sites": [["Pd", "1a", 0, 0, 0], ["Au", "1d", 0.5, 0.5, 0.5], ["In", "4i", 0, 0.5, 0.2414]], "relaxed_in": "r²SCAN", "starting_structure": "a calculated one from the Alexandria database"}, "values": {"filled_shells": {"Pd 4d": {"electrons_per_atom": 9.3, "centre_eV": -3.5, "lower_mark_eV": -4.7, "upper_mark_eV": -2.3}, "Au 5d": {"electrons_per_atom": 9.5, "centre_eV": -5.33, "lower_mark_eV": -6.3, "upper_mark_eV": -4.1}, "In 5s": {"electrons_per_atom": 1.1, "centre_eV": -5.69, "lower_mark_eV": -8.6, "upper_mark_eV": -1.4}, "In 5p": {"electrons_per_atom": 2.0, "centre_eV": -3.39, "lower_mark_eV": -7.5, "upper_mark_eV": -0.6}}, "states_at_the_fermi_level_per_eV_per_atom": 0.3, "mean_states_per_eV_per_atom_in_ranges_from_the_fermi_level": {"−1.5 to 0 eV": 0.4, "−0.3 to 0 eV": 0.34, "0 to 0.3 eV": 0.32, "0 to 1.5 eV": 0.32}, "shares_at_the_fermi_level_percent": {"In 5p": 67, "In 5s": 15, "Pd 4d": 7, "Au 5d": 4, "the rest": 7}, "states_at_the_fermi_level_per_eV_per_atom_of_its_element": {"Pd 4d": 0.13, "Au 5d": 0.064, "In 5s": 0.069, "In 5p": 0.31}}, "ground_state": {"method": "r²SCAN", "program": "our DFT code", "energy_above_hull_meV_per_atom": 3, "magnetic_order": "none"}, "notes_on_the_results": {"notes": ["Within 1.5 eV of the Fermi level the density of states, per eV and atom and averaged over about 0.1 eV, is highest (0.49) at the lower end of that range. Within 1.5 eV of the Fermi level it is lowest (0.28) at the upper end of that range."]}, "run_times": {"this_property": ["Our DFT code, r²SCAN single point with density of states (6 atoms, 384 k-points, 2,250-point k-mesh for the density of states): 35 s on 4 vCPUs (AMD EPYC)."]}}